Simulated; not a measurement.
{"material": "amorphous Si₀.₉Hf₀.₁O₂ on monolayer MoTe₂", "family": "amorphous insulators on monolayer channels", "design": {"channel": "MoTe2", "host": "Si", "guest": "Hf", "share": 0.1, "nitrogen": 0}, "what": "one periodic stack of amorphous Si₀.₉Hf₀.₁O₂ and monolayer MoTe₂, with two interfaces", "formula": "Hf5Mo12H8O108Si47Te24", "method": "A stack is periodic, with one perfect trigonal prismatic sheet of 12 formula units between the two faces of a film of the insulator. The film was melted and quenched alone by the learned potential PET-MAD, with every mass set to 25 u, and four hydrogens on each face, which extra anions balance (two H₂O in an oxide). Restraints kept it within 21 Å, the anions apart, and each hydrogen on an anion near its face. That potential, with D3's dispersion, laid the sheet on the film and set the stack's height. Then r²SCAN+rVV10 relaxed its atoms for up to about eight steps at Γ, and r²SCAN at one other k-point lined up the sheet and the film's middle by the potentials at their atoms. The insulator's edges are medians over 6 cells of the glass alone, which PET-MAD quenched and r²SCAN relaxed. They are from PBE0 with 1/ε∞ of exact exchange, in one snapshot of PET-MAD's zero-point and 300 K vibrations. The sheet is cut from the 2H crystal, as r²SCAN+rVV10 relaxes that. Its edges are the free sheet's in HSE06, each moved as spin–orbit coupling moves r²SCAN's. The code is our DFT code, but for the crystal, the spin–orbit shifts and the glass's ε∞, which are VASP's.", "check_against_measurements": {"summary": "This method failed its check, against 20 barriers for holes by photoemission on MoS₂ and WS₂ of one or more layers. A change of insulator was 1.31 eV off (root mean square), where 0.5 was allowed and predicting no change gives 1.28. The values were 1.0 eV off, and the worst, one each of TiO₂ and ZnO, 2.5 eV. Three changes of channel on silica were 0.95 eV off, against 0.57. Six conduction edges by internal photoemission were from 0.4 eV too low to 1.4 eV too high. These figures are from before hydrogen was tethered to the anions in the melt. The channel's gap, which the barrier for electrons subtracts, is unchecked, as are the density, the permittivity and the bonds.", "properties": {}}, "caveats": ["The barriers rest on the dipoles of the film's faces, which the potential and the assumed amount of hydrogen set, and the standard errors leave that out. The potential feels no long-range field, and nothing keeps a film unpolarised. So a stack's barriers are for the film's middle, between faces whose own can differ by 2 eV. An insulator that is grown on a sheet may meet it quite differently, and its screening of the sheet's gap isn't included.", "A stack has a gap if r²SCAN gives it over 0.3 eV at its one k-point. The others are averaged in, and the mean is unsound if they are the majority.", "By our own rule, a cell is partly crystallised if its cations' strongest Bragg peak is over half a perfect crystal's. Glassy ones have 0.15 to 0.4 of it, and some lie between.", "The hybrid's gaps of these glasses can miss those of real films by about 2 eV either way. Silica's is 9.9 eV against a measured 8.9 (Afanas'ev and Stesmans, 2000).", "The quick quench leaves defects in some films, such as molecules of water, or silicon with under four anions."], "against_photoemission": "This very pair wasn't compared. In the check's SiO₂ on multilayer MoTe₂, the insulator's conduction edge over the channel's valence edge is 0.28 eV below one group's measured value. This design may miss by another amount.", "this_stack": {"electron_barrier_ev": 2.279, "hole_barrier_ev": 5.48, "r2scan_gap_at_one_k_point_ev": 1.529}, "mean_of_all_stacks": {"electron_barrier_ev": 2.294, "hole_barrier_ev": 5.465, "percent_with_a_gap": 100.0}, "partly_crystallised": false, "strongest_bragg_peak_of_the_cations": 0.194, "closest_pair_across_without_hydrogen": {"atoms": "Te–O", "angstrom": 3.27}, "hydrogens_on_no_anion": 0, "quench_ps": 13.8, "structure_from_learned_potential": {"lattice_angstrom": [[12.271, 0.0, 0.0], [-6.135, 10.627, 0.0], [0.0, 0.0, 29.204]], "sites_fractional": [["Mo", 0.1571, 0.6829, 0.066], ["Te", 0.8229, 0.349, 0.0042], ["Te", 0.8229, 0.3498, 0.1274], ["Mo", 0.3232, 0.017, 0.0659], ["Te", 0.9906, 0.6824, 0.0042], ["Te", 0.9895, 0.6826, 0.1271], ["Mo", 0.1553, 0.182, 0.0647], ["Te", 0.8238, 0.8498, 0.0039], ["Te", 0.8233, 0.8491, 0.1273], ["Mo", 0.323, 0.5166, 0.0648], ["Te", 0.9884, 0.1848, 0.0048], ["Te", 0.9895, 0.1827, 0.1263], ["Mo", 0.4904, 0.8494, 0.0663], ["Te", 0.1561, 0.5168, 0.0038], ["Te", 0.1577, 0.5163, 0.1275], ["Mo", 0.4911, 0.35, 0.0647], ["Te", 0.1563, 0.0151, 0.0037], ["Te", 0.156, 0.0172, 0.127], ["Mo", 0.6571, 0.6829, 0.0655], ["Te", 0.3229, 0.3491, 0.0033], ["Te", 0.3231, 0.3486, 0.1248], ["Mo", 0.8228, 0.0156, 0.0658], ["Te", 0.4906, 0.684, 0.0039], ["Te", 0.4897, 0.6809, 0.127], ["Mo", 0.6566, 0.1826, 0.0659], ["Te", 0.3245, 0.8504, 0.005], ["Te", 0.3233, 0.85, 0.1274], ["Mo", 0.8227, 0.516, 0.0657], ["Te", 0.4901, 0.1819, 0.004], ["Te", 0.49, 0.1843, 0.127], ["Mo", 0.99, 0.8496, 0.0656], ["Te", 0.6578, 0.517, 0.0036], ["Te", 0.6556, 0.5154, 0.1271], ["Mo", 0.9903, 0.3512, 0.066], ["Te", 0.6561, 0.0153, 0.0046], ["Te", 0.6571, 0.0162, 0.1275], ["O", 0.4901, 0.2036, 0.4391], ["O", 0.6067, 0.63, 0.4238], ["O", 0.7198, 0.7135, 0.5556], ["Si", 0.2317, 0.1184, 0.5022], ["O", 0.3261, 0.698, 0.3316], ["O", 0.8966, 0.6444, 0.7582], ["O", 0.9003, 0.8423, 0.7206], ["Si", 0.6125, 0.0248, 0.8689], ["Hf", 0.6981, 0.0004, 0.5216], ["O", 0.2025, 0.2333, 0.3666], ["O", 0.9118, 0.0853, 0.3901], ["O", 0.8567, 0.4947, 0.3467], ["Si", 0.814, 0.5474, 0.7172], ["O", 0.3716, 0.238, 0.5053], ["Si", 0.2249, 0.5793, 0.7036], ["O", 0.2309, 0.962, 0.3017], ["Si", 0.327, 0.3728, 0.3667], ["O", 0.2502, 0.3234, 0.706], ["Si", 0.2825, 0.7273, 0.3809], ["O", 0.659, 0.235, 0.7505], ["O", 0.5234, 0.1764, 0.6005], ["O", 0.4111, 0.3963, 0.4112], ["Si", 0.9635, 0.5892, 0.3071], ["Si", 0.126, 0.5979, 0.5281], ["Si", 0.2982, 0.7812, 0.7725], ["O", 0.598, 0.5498, 0.6261], ["O", 0.5352, 0.7009, 0.3507], ["Si", 0.216, 0.9501, 0.8042], ["O", 0.9048, 0.2996, 0.6458], ["O", 0.278, 0.317, 0.7917], ["Si", 0.0356, 0.0818, 0.5696], ["O", 0.9894, 0.0606, 0.2272], ["O", 0.8404, 0.6418, 0.6738], ["O", 0.306, 0.4908, 0.359], ["O", 0.3458, 0.9265, 0.4678], ["Si", 0.0748, 0.4829, 0.4302], ["O", 0.5879, 0.4329, 0.4667], ["O", 0.6831, 0.1306, 0.5528], ["O", 0.0567, 0.8688, 0.6549], ["O", 0.9229, 0.4344, 0.424], ["O", 0.6894, 0.2705, 0.3849], ["O", 0.2196, 0.5887, 0.5656], ["Si", 0.3188, 0.4192, 0.7486], ["Si", 0.1645, 0.8636, 0.3421], ["O", 0.4322, 0.7919, 0.7836], ["O", 0.1289, 0.3817, 0.6114], ["O", 0.8269, 0.8291, 0.6338], ["Si", 0.722, 0.168, 0.7779], ["O", 0.1968, 0.6976, 0.8121], ["O", 0.6678, 0.621, 0.8501], ["O", 0.2519, 0.7147, 0.723], ["Si", 0.3599, 0.247, 0.8056], ["O", 0.4681, 0.5045, 0.7606], ["O", 0.0404, 0.2276, 0.2967], ["Hf", 0.0226, 0.2455, 0.3638], ["Si", 0.6786, 0.5778, 0.5771], ["O", 0.1288, 0.5302, 0.4811], ["O", 0.3969, 0.7799, 0.4174], ["O", 0.9054, 0.31, 0.3488], ["O", 0.024, 0.1867, 0.6678], ["O", 0.4033, 0.3844, 0.226], ["O", 0.5227, 0.8718, 0.8654], ["O", 0.6304, 0.4643, 0.375], ["O", 0.1426, 0.0797, 0.702], ["O", 0.2571, 0.7365, 0.9019], ["Si", 0.8485, 0.976, 0.4279], ["O", 0.155, 0.3001, 0.2183], ["Si", 0.1133, 0.1933, 0.7085], ["O", 0.8643, 0.804, 0.8087], ["O", 0.8539, 0.444, 0.7041], ["O", 0.9286, 0.9404, 0.5562], ["O", 0.032, 0.183, 0.754], ["O", 0.0225, 0.6446, 0.8749], ["O", 0.0401, 0.5248, 0.2871], ["Si", 0.4509, 0.457, 0.2738], ["Si", 0.7407, 0.7689, 0.8371], ["O", 0.5228, 0.2484, 0.6834], ["Si", 0.002, 0.2573, 0.6261], ["O", 0.0958, 0.3693, 0.4145], ["O", 0.7652, 0.0766, 0.7502], ["O", 0.9773, 0.5258, 0.5409], ["O", 0.4036, 0.3035, 0.6202], ["O", 0.2612, 0.8453, 0.3733], ["O", 0.967, 0.5324, 0.6269], ["O", 0.7494, 0.0574, 0.8888], ["O", 0.4295, 0.6254, 0.8457], ["Si", 0.6554, 0.7343, 0.3832], ["O", 0.4595, 0.2606, 0.7666], ["Si", 0.0953, 0.1825, 0.2559], ["Si", 0.5023, 0.7684, 0.8256], ["O", 0.6257, 0.0909, 0.8197], ["O", 0.8665, 0.6065, 0.2758], ["Si", 0.9064, 0.7948, 0.6691], ["Si", 0.9501, 0.4379, 0.6682], ["O", 0.7874, 0.8654, 0.8804], ["Si", 0.253, 0.5169, 0.6052], ["O", 0.9735, 0.0872, 0.9074], ["O", 0.5515, 0.4615, 0.5529], ["Si", 0.6416, 0.2314, 0.5653], ["Si", 0.5115, 0.2882, 0.484], ["O", 0.828, 0.0273, 0.4759], ["Si", 0.5633, 0.4823, 0.4193], ["O", 0.5522, 0.922, 0.4819], ["O", 0.5469, 0.0752, 0.9049], ["O", 0.8696, 0.2542, 0.7973], ["O", 0.2218, 0.9893, 0.5231], ["O", 0.1541, 0.6059, 0.3973], ["O", 0.1337, 0.149, 0.5282], ["O", 0.3667, 0.4913, 0.5921], ["O", 0.5999, 0.5206, 0.2753], ["O", 0.174, 0.7468, 0.5209], ["Si", 0.9008, 0.1435, 0.779], ["Si", 0.9382, 0.7923, 0.7659], ["O", 0.7567, 0.7243, 0.35], ["O", 0.4073, 0.5628, 0.2799], ["Si", 0.5789, 0.3007, 0.7333], ["Si", 0.8378, 0.3708, 0.3781], ["O", 0.5266, 0.0314, 0.4051], ["Si", 0.2117, 0.8728, 0.4924], ["O", 0.7057, 0.9079, 0.5748], ["O", 0.6688, 0.454, 0.7334], ["O", 0.1282, 0.9583, 0.3732], ["O", 0.809, 0.5771, 0.577], ["Si", 0.0847, 0.9497, 0.4282], ["O", 0.1961, 0.8846, 0.8544], ["Hf", 0.2767, 0.1295, 0.3289], ["O", 0.7648, 0.3531, 0.5856], ["Si", 0.4381, 0.1974, 0.6376], ["O", 0.1182, 0.0792, 0.6119], ["O", 0.7141, 0.8693, 0.4073], ["O", 0.2054, 0.1566, 0.2726], ["O", 0.0517, 0.7263, 0.33], ["O", 0.6011, 0.2694, 0.5185], ["Si", 0.539, 0.1679, 0.3935], ["O", 0.3061, 0.0666, 0.6472], ["O", 0.3939, 0.3587, 0.3189], ["Si", 0.7944, 0.8478, 0.5812], ["O", 0.2902, 0.5935, 0.6539], ["Si", 0.3968, 0.6182, 0.3293], ["Si", 0.1677, 0.7397, 0.8615], ["O", 0.9628, 0.16, 0.5829], ["O", 0.4431, 0.1609, 0.353], ["Si", 0.4587, 0.9176, 0.4426], ["O", 0.4406, 0.3376, 0.8482], ["O", 0.2706, 0.5198, 0.7442], ["O", 0.0773, 0.4829, 0.6968], ["Si", 0.4669, 0.4444, 0.5996], ["O", 0.1845, 0.0861, 0.449], ["Si", 0.1573, 0.0203, 0.6537], ["O", 0.2674, 0.0983, 0.8141], ["O", 0.1038, 0.8428, 0.4533], ["O", 0.8957, 0.0557, 0.8216], ["O", 0.6395, 0.793, 0.8086], ["Hf", 0.4965, 0.5143, 0.8276], ["O", 0.3126, 0.9214, 0.7747], ["O", 0.0855, 0.883, 0.7763], ["Si", 0.8785, 0.496, 0.5817], ["Hf", 0.7281, 0.5679, 0.322], ["O", 0.9414, 0.9166, 0.4327], ["Si", 0.852, 0.0173, 0.8741], ["H", 0.0061, 0.4389, 0.2979], ["H", 0.3137, 0.3505, 0.22], ["H", 0.1408, 0.3679, 0.2266], ["H", 0.9714, 0.9799, 0.2386], ["H", 0.3469, 0.7877, 0.8975], ["H", 0.5214, 0.132, 0.893], ["H", 0.9974, 0.6526, 0.9054], ["H", 0.0485, 0.0889, 0.8968]]}, "structure_after_r2scan": {"lattice_angstrom": [[12.271, 0.0, 0.0], [-6.135, 10.627, 0.0], [0.0, 0.0, 29.204]], "sites_fractional": [["Mo", 0.1453, 0.7432, 0.0637], ["Te", 0.8125, 0.4109, 0.0029], ["Te", 0.8121, 0.4116, 0.1255], ["Mo", 0.3133, 0.0788, 0.0637], ["Te", 0.9796, 0.7438, 0.0019], ["Te", 0.9796, 0.7441, 0.1256], ["Mo", 0.1444, 0.2437, 0.0633], ["Te", 0.8114, 0.9102, 0.0035], ["Te", 0.8124, 0.9092, 0.1252], ["Mo", 0.3128, 0.5804, 0.0626], ["Te", 0.978, 0.2458, 0.0024], ["Te", 0.9798, 0.2452, 0.1257], ["Mo", 0.4808, 0.9111, 0.0639], ["Te", 0.1436, 0.5765, 0.0018], ["Te", 0.1473, 0.5782, 0.1255], ["Mo", 0.4817, 0.4108, 0.063], ["Te", 0.1463, 0.0774, 0.0022], ["Te", 0.1462, 0.0784, 0.1252], ["Mo", 0.6437, 0.7416, 0.0639], ["Te", 0.3129, 0.4113, 0.0018], ["Te", 0.3141, 0.4134, 0.1228], ["Mo", 0.8134, 0.0788, 0.0646], ["Te", 0.4805, 0.7458, 0.0013], ["Te", 0.4783, 0.7434, 0.1254], ["Mo", 0.6452, 0.2432, 0.0642], ["Te", 0.3132, 0.9112, 0.0026], ["Te", 0.3129, 0.9112, 0.1251], ["Mo", 0.8122, 0.5789, 0.0638], ["Te", 0.4803, 0.2432, 0.0017], ["Te", 0.4793, 0.2445, 0.1256], ["Mo", 0.9804, 0.9103, 0.0637], ["Te", 0.6465, 0.5781, 0.0015], ["Te", 0.6449, 0.5762, 0.1258], ["Mo", 0.9799, 0.4117, 0.0644], ["Te", 0.6481, 0.0781, 0.0031], ["Te", 0.646, 0.0774, 0.1261], ["O", 0.488, 0.1845, 0.4421], ["O", 0.6119, 0.6176, 0.4235], ["O", 0.7246, 0.6996, 0.5562], ["Si", 0.2343, 0.1077, 0.5026], ["O", 0.3293, 0.6825, 0.3317], ["O", 0.8979, 0.6333, 0.7588], ["O", 0.9028, 0.8304, 0.7206], ["Si", 0.6057, 0.0101, 0.8656], ["Hf", 0.7022, 0.9859, 0.5201], ["O", 0.2047, 0.2189, 0.3695], ["O", 0.925, 0.0706, 0.3889], ["O", 0.8592, 0.4778, 0.3482], ["Si", 0.8174, 0.5359, 0.7178], ["O", 0.3729, 0.2294, 0.5059], ["Si", 0.226, 0.5623, 0.7045], ["O", 0.2327, 0.9494, 0.3023], ["Si", 0.3298, 0.3576, 0.3677], ["O", 0.2568, 0.3104, 0.706], ["Si", 0.2846, 0.7131, 0.3802], ["O", 0.6633, 0.2215, 0.7471], ["O", 0.5275, 0.1586, 0.6014], ["O", 0.4164, 0.3823, 0.4115], ["Si", 0.968, 0.5731, 0.3092], ["Si", 0.1292, 0.5881, 0.5294], ["Si", 0.3003, 0.7653, 0.7723], ["O", 0.5978, 0.5327, 0.6261], ["O", 0.5385, 0.6855, 0.35], ["Si", 0.2198, 0.9357, 0.8041], ["O", 0.9042, 0.2826, 0.6473], ["O", 0.2816, 0.3016, 0.7914], ["Si", 0.0378, 0.0683, 0.5701], ["O", 0.9562, 0.0647, 0.2458], ["O", 0.8434, 0.6292, 0.6739], ["O", 0.3108, 0.4769, 0.3607], ["O", 0.3494, 0.91, 0.4699], ["Si", 0.0768, 0.4738, 0.4312], ["O", 0.5932, 0.4194, 0.4661], ["O", 0.6851, 0.1166, 0.5498], ["O", 0.0593, 0.8551, 0.6551], ["O", 0.9246, 0.4243, 0.4265], ["O", 0.6878, 0.2585, 0.3889], ["O", 0.2228, 0.5765, 0.5663], ["Si", 0.3246, 0.4054, 0.7491], ["Si", 0.1658, 0.8498, 0.3423], ["O", 0.4351, 0.7743, 0.7802], ["O", 0.1269, 0.3681, 0.6107], ["O", 0.83, 0.817, 0.6339], ["Si", 0.7253, 0.1544, 0.7754], ["O", 0.2046, 0.6837, 0.8134], ["O", 0.6738, 0.6128, 0.8499], ["O", 0.248, 0.6961, 0.7233], ["Si", 0.3647, 0.2332, 0.8061], ["O", 0.4738, 0.4908, 0.7611], ["O", 0.0688, 0.2608, 0.2994], ["Hf", 0.0283, 0.2381, 0.3659], ["Si", 0.6799, 0.563, 0.5775], ["O", 0.1338, 0.5258, 0.4815], ["O", 0.3975, 0.7644, 0.4175], ["O", 0.8985, 0.2863, 0.3544], ["O", 0.0304, 0.1756, 0.6683], ["O", 0.4051, 0.361, 0.2269], ["O", 0.5197, 0.8571, 0.8622], ["O", 0.6345, 0.4512, 0.3746], ["O", 0.1459, 0.0663, 0.7022], ["O", 0.2662, 0.7296, 0.9031], ["Si", 0.8539, 0.962, 0.4264], ["O", 0.1634, 0.279, 0.2173], ["Si", 0.1187, 0.1814, 0.7093], ["O", 0.869, 0.7967, 0.8088], ["O", 0.8598, 0.4339, 0.7055], ["O", 0.9321, 0.9266, 0.556], ["O", 0.0373, 0.1719, 0.7545], ["O", 0.0304, 0.6276, 0.8754], ["O", 0.0562, 0.5196, 0.292], ["Si", 0.4501, 0.4378, 0.2736], ["Si", 0.7451, 0.7614, 0.8374], ["O", 0.523, 0.238, 0.6828], ["Si", 0.0028, 0.2426, 0.627], ["O", 0.0982, 0.3594, 0.417], ["O", 0.7723, 0.0651, 0.7485], ["O", 0.9802, 0.5125, 0.5419], ["O", 0.4057, 0.2865, 0.6176], ["O", 0.2641, 0.8316, 0.3726], ["O", 0.9687, 0.5155, 0.6278], ["O", 0.742, 0.0465, 0.8869], ["O", 0.4314, 0.6108, 0.8438], ["Si", 0.6598, 0.7202, 0.382], ["O", 0.4651, 0.2474, 0.7671], ["Si", 0.092, 0.1821, 0.2604], ["Si", 0.5036, 0.7537, 0.8236], ["O", 0.6262, 0.0755, 0.8158], ["O", 0.8706, 0.585, 0.2763], ["Si", 0.9091, 0.7822, 0.6695], ["Si", 0.9518, 0.4217, 0.6695], ["O", 0.7896, 0.8584, 0.8802], ["Si", 0.2534, 0.502, 0.6057], ["O", 0.9644, 0.0871, 0.9103], ["O", 0.5526, 0.4512, 0.5518], ["Si", 0.6441, 0.216, 0.5654], ["Si", 0.5131, 0.2765, 0.4849], ["O", 0.8316, 0.0148, 0.4742], ["Si", 0.5683, 0.4699, 0.4188], ["O", 0.5558, 0.9036, 0.4814], ["O", 0.5225, 0.0475, 0.8977], ["O", 0.8714, 0.2432, 0.7955], ["O", 0.2275, 0.9803, 0.5238], ["O", 0.1545, 0.5931, 0.3967], ["O", 0.1354, 0.1371, 0.5288], ["O", 0.3659, 0.4745, 0.5925], ["O", 0.5995, 0.5035, 0.2771], ["O", 0.1752, 0.7371, 0.5243], ["Si", 0.905, 0.1329, 0.7792], ["Si", 0.9416, 0.782, 0.7664], ["O", 0.761, 0.7089, 0.3493], ["O", 0.406, 0.5431, 0.2802], ["Si", 0.5819, 0.2877, 0.7327], ["Si", 0.8367, 0.3557, 0.3812], ["O", 0.5275, 0.0166, 0.4064], ["Si", 0.2158, 0.8614, 0.4941], ["O", 0.7087, 0.894, 0.5737], ["O", 0.6718, 0.4411, 0.7329], ["O", 0.1304, 0.9441, 0.3744], ["O", 0.8082, 0.5581, 0.5781], ["Si", 0.0871, 0.9353, 0.4291], ["O", 0.1975, 0.8689, 0.8538], ["Hf", 0.2746, 0.1153, 0.3294], ["O", 0.7688, 0.3354, 0.5861], ["Si", 0.4403, 0.1822, 0.6371], ["O", 0.1207, 0.0655, 0.6122], ["O", 0.7194, 0.8569, 0.4053], ["O", 0.1886, 0.1364, 0.2766], ["O", 0.0506, 0.7125, 0.3319], ["O", 0.6018, 0.2605, 0.5208], ["Si", 0.5375, 0.1529, 0.3956], ["O", 0.3084, 0.0517, 0.6468], ["O", 0.3922, 0.34, 0.3193], ["Si", 0.798, 0.8346, 0.5813], ["O", 0.291, 0.5773, 0.6544], ["Si", 0.3991, 0.6015, 0.3293], ["Si", 0.1747, 0.7267, 0.8627], ["O", 0.9632, 0.1441, 0.584], ["O", 0.4415, 0.1466, 0.3557], ["Si", 0.4602, 0.9011, 0.443], ["O", 0.4449, 0.3256, 0.8481], ["O", 0.2743, 0.5044, 0.7446], ["O", 0.0793, 0.4624, 0.6972], ["Si", 0.4675, 0.4289, 0.5988], ["O", 0.1852, 0.0726, 0.4498], ["Si", 0.16, 0.0066, 0.654], ["O", 0.2726, 0.0843, 0.8133], ["O", 0.1087, 0.8304, 0.4547], ["O", 0.8974, 0.0481, 0.8227], ["O", 0.6428, 0.7811, 0.8076], ["Hf", 0.5026, 0.5026, 0.8284], ["O", 0.3148, 0.9054, 0.7742], ["O", 0.0896, 0.8704, 0.7755], ["Si", 0.8803, 0.4794, 0.5827], ["Hf", 0.7323, 0.5526, 0.3212], ["O", 0.9427, 0.8985, 0.434], ["Si", 0.8495, 0.0106, 0.8752], ["H", 0.0257, 0.4302, 0.2923], ["H", 0.3162, 0.3265, 0.2187], ["H", 0.1456, 0.3461, 0.2128], ["H", 0.9535, 0.9996, 0.2267], ["H", 0.3551, 0.7886, 0.9002], ["H", 0.5487, 0.1336, 0.9046], ["H", 0.0014, 0.629, 0.9059], ["H", 0.0305, 0.0667, 0.9124]]}, "definitions": "The barrier for holes is the channel's valence edge less the insulator's, and that for electrons is the insulator's conduction edge less the channel's. By our own rule, the glass's valence edge passes over one filled level for every 20 anions, which in oxides usually puts it 0.2 to 0.7 eV under the highest, and with nitrogen can put it further. Its conduction edge passes over up to as many empty levels that are spread over fewer than ten atoms.", "run_times": ["r²SCAN and HSE06 on the channel in our DFT code, 2 runs (3 to 12 atoms): 17 to 235 s each on 16 vCPUs (AMD EPYC, Intel Xeon).", "melt, quench and vibrations of the glass with PET-MAD, 6 runs (114 atoms): 2,569 to 2,647 s each on 4 vCPUs (AMD EPYC).", "r²SCAN relaxation of the glass in our DFT code, 6 runs (114 atoms): 123 to 323 s each on 16 vCPUs (AMD EPYC, Intel Xeon).", "levels of the glass in our DFT code, once with HSE06 and twice with dielectric-dependent PBE0, 6 runs (114 atoms): 223 to 369 s each on 16 vCPUs (AMD EPYC, Intel Xeon).", "melt and quench of the film with PET-MAD, 16 runs (168 atoms): 1,228 to 3,355 s each on 4 vCPUs (AMD EPYC, Intel Xeon).", "relaxation of the sheet on the film with PET-MAD and D3, 16 runs (204 atoms): 530 to 1,029 s each on 4 vCPUs (AMD EPYC, Intel Xeon).", "r²SCAN+rVV10 relaxation of the stack in our DFT code, 16 runs (204 atoms): 97 to 325 s each on 16 vCPUs (AMD EPYC, Intel Xeon)."]}